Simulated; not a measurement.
{"formula": "Ga2AsP", "space_group": "P-4m2", "property": "point defect", "of": {"defect": "C on P's site"}, "method": {"name": "r²SCAN supercell at one k-point, searched from several starting structures in PBEsol, corrected for its size, and set against HSE06's band edges", "program": "VASP 6.6.1, with our DFT code for the band edges and the permittivity, and pydefect 0.10.1 for the correction", "known_error": "Twenty-four acceptors' levels were 0.26 eV from measured ones on average, and mostly too deep; formation energies were 0.5 eV off for Schottky and Frenkel pairs, nearly all in halides, and a like calculation of neutral oxygen vacancies was 0.8 eV off."}, "notes": ["Charges from +1 to −1 were calculated, in a supercell of 48 atoms whose images lie 10.4 Å apart. There, at one mean-value k-point, away from Γ, VASP relaxed eight defect structures with PBEsol, and then, with r²SCAN, the best at each charge that the defect held. A relaxation stops, often at its first step in the second functional, once it is predicted to gain under 4 meV more in the first or 8 meV in the second, and that gain is counted. One that runs out of steps may have up to 50 meV left. The size correction (after Kumagai and Oba) uses a static permittivity of 12.3.", "Only the nearest neighbours are listed, so longer bonds may be left out.", "The remaining notes are on the crystal's structure and ground state.", "The gap in r²SCAN is typically 20 to 30% too narrow, by our tests."], "caution": "Some of these results are doubtful; see the notes after them.", "structure": {"cell": {"a": 3.929, "c": 5.559}, "sites": [["Ga", "2g", 0, 0.5, 0.2585], ["As", "1a", 0, 0, 0], ["P", "1c", 0.5, 0.5, 0.5]], "relaxed_in": "r²SCAN", "starting_structure": "an ordered model of a disordered alloy, made by putting other elements into a structure from the Materials Project or the Crystallography Open Database and relaxing it with the learned potential PET-OMat"}, "values": {"host_band_gap_eV": 1.89, "stable_charges": [0, -1], "transition_levels": [{"charges": "0/-1", "above_valence_band_eV": 0.03, "below_conduction_band_eV": 1.86, "kind": "shallow acceptor"}], "formation_energy_with_fermi_level_at_valence_band_top_eV": {"0": 2.24, "-1": 2.27}, "formation_energy_with_fermi_level_in_mid_gap_eV": 1.32, "growth_for_these_energies": {"favours_the_defect": "most", "chemical_potentials_from_elements_at_0_K_eV": {"C": 0.0, "P": -1.05}, "in_equilibrium_with": ["the phases into which the crystal would decompose, in its place", "elemental C", "elemental Ga", "solid GaAs from the Materials Project"]}}, "ground_state": {"method": "r²SCAN", "program": "our DFT code", "energy_above_hull_meV_per_atom": 8, "magnetic_order": "none"}, "notes_on_the_results": {"notes": ["Aligned by the mean electrostatic potential, HSE06's valence-band top lies 0.20 eV below r²SCAN's, and its conduction-band bottom 0.14 eV above r²SCAN's, whose gap is 1.55 eV with the supercell's settings. Unless it is said below, a deep level stays put while those edges move, so its depth changes by that edge's shift.", "The level (0/−1) is shallow: no deeper state of its hole was found by a search that began in PBEsol, and a hydrogen-like model with a calculated band mass of 0.34 free-electron masses binds it by roughly 0.03 eV.", "At a charge of −1, it has 4 Ga at 2.04 Å, where P had 4 Ga at 2.38 Å.", "These energies put the crystal 8 meV per atom above its competing phases of other formulas, which is within the functional's error, so it is taken as level with them, which narrows the chemical potentials' range or fixes them.", "With the Fermi level at the valence-band top, the formation energy is 3.89 eV at a charge of +1. By these runs that charge is never stable, and in a larger cell the defect may not keep it.", "Another form of this crystal is 4 meV per atom lower, so this one may be unstable to a distortion that this supercell can't hold."]}, "run_times": {"this_property": ["Our DFT code, r²SCAN single point (4 atoms, 96 k-points): 5 s on 4 vCPUs (AMD EPYC).", "Our DFT code, HSE06 single point with band energies (4 atoms, 108 k-points, bands at 1 k-point): 13 s on 16 vCPUs (AMD EPYC).", "Our DFT code, r²SCAN single point with band energies (4 atoms, 216 k-points, bands at 4 k-points): 7 s on 4 vCPUs (AMD EPYC).", "Our DFT code, r²SCAN DFPT Γ-point phonons, permittivity and Born charges with their ground state (4 atoms, 245 k-points, 1,183-point k-mesh for the density and further k-points of its own for the field's response): 41 s on 4 vCPUs (AMD EPYC).", "pydefect, finite-size charge corrections, 7 runs: 2 to 3 s each on 4 vCPUs (AMD EPYC), summing to 15 s.", "Its runs, timed or not, include those on the perfect crystal, and any on an element, but not those behind its hull of competing phases."]}}